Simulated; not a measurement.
{"formula": "C12H8Eu2N4O14", "space_group": "C2/c", "property": "band gap and magnetic moments under pressure", "method": {"name": "r²SCAN+rVV10, from cells of slightly less and more volume with the shape and atoms relaxed, at 0 K", "program": "dft", "known_error": "In our tests of r²SCAN on nine mostly stiff crystals without moments, the gap's dE/d ln V was on average 1.0 eV from the measured one and its dE/dP 7 meV per GPa, though a soft crystal's error per GPa can be many times that, and those tests say nothing of a magnet's slopes."}, "notes": ["Its molecules, chains or layers are only weakly bound to one another, so the modulus, and any slope per GPa, is rough.", "The remaining notes are on the crystal's structure and ground state.", "r²SCAN puts Eu's filled 4f levels too high, which narrows the gap of a compound of divalent Eu or closes it, and its volume can be 5% too small. It also binds trivalent Eu too weakly, by about 0.6 eV for each Eu atom beyond its usual error, in our test against measurement.", "Beside the open 4f shell of trivalent Ce, Eu or Yb, the gap in r²SCAN+rVV10 usually opens at the 4f levels, and was 4 to 8 times too narrow in our tests on five oxides.", "r²SCAN+rVV10 can choose the wrong magnetic order, or give one to a crystal that really has none."], "caution": "Some of these results are doubtful; see the notes after them.", "values": {"gap_slope_with_pressure_meV_per_GPa": 26.5, "gap_slope_with_log_volume_eV": -0.68, "least_direct_gap_slope_with_log_volume_eV": -0.65, "log_moment_slope_with_log_volume": 0.05, "hydrostatic_bulk_modulus_GPa": 25.5}, "structure": {"cell": {"a": 21.088, "b": 6.735, "c": 12.999, "beta": 104.47}, "sites": [["Eu", "8f", 0.1491, 0.0638, 0.1198], ["C", "8f", 0.0037, 0.0675, 0.9536], ["C", "8f", 0.0877, 0.4691, 0.2602], ["C", "8f", 0.1302, 0.3886, 0.4273], ["C", "8f", 0.1372, 0.2336, 0.3608], ["C", "8f", 0.1546, 0.4273, 0.5424], ["C", "8f", 0.171, 0.0409, 0.3815], ["O", "8f", 0.0465, 0.101, 0.6187], ["O", "8f", 0.0604, 0.1327, 0.9599], ["O", "8f", 0.1581, 0.3943, 0.0708], ["O", "8f", 0.1711, 0.2845, 0.6063], ["O", "8f", 0.1751, 0.0554, 0.7993], ["O", "8f", 0.1942, 0.0219, 0.9736], ["O", "8f", 0.2366, 0.3972, 0.8092], ["N", "8f", 0.0985, 0.4653, 0.8607], ["N", "8f", 0.1107, 0.2869, 0.2571], ["H", "8f", 0.0643, 0.4403, 0.6929], ["H", "8f", 0.0849, 0.3305, 0.8859], ["H", "8f", 0.2181, 0.3978, 0.7322], ["H", "8f", 0.2167, 0.2753, 0.8292]], "relaxed_in": "r²SCAN+rVV10", "starting_structure": "a measured one from the Crystallography Open Database"}, "ground_state": {"method": "r²SCAN+rVV10", "program": "dft", "energy_above_hull_meV_per_atom": 109, "band_gap_eV": 0.5, "magnetic_order": "ferromagnetic", "kind_of_order_is_decided_in_this_method": false}, "notes_on_the_results": {"notes": ["With 2% less and more volume (steps of 0.02 in ln V), and the shape and atoms relaxed, in the same magnetic order, the pressure changes by +0.55 and −0.47 GPa, which is a bulk modulus of 25.5 GPa. Each 1% of volume changes a by 0.71%, b by 0.12% and c by 0.35%, and the angles too.", "The r²SCAN+rVV10 gap changes by +13 meV when squeezed and by −14 meV when stretched, so dE/d ln V is −0.68 eV and dE/dP is 26.5 meV per GPa.", "The least direct gap changes by +13 meV when squeezed and by −13 meV when stretched, so its dE/d ln V is −0.65 eV and its dE/dP is 25.4 meV per GPa.", "The integral of the spin density's size, which is 0.32 μB per atom, changes by −0.10% when squeezed and by +0.11% when stretched, so d ln m/d ln V is 0.05. The net moment doesn't change.", "A slope of under 1 eV in the volume is within the method's error, so even its sign is unsure.", "The remaining notes are on the crystal's structure and ground state.", "Its Eu has a moment of about 6 μB, which marks it as trivalent, or nearly so. The real trivalent ion has no moment in its ground state, since its orbital moment, which is left out here, cancels its spin. r²SCAN+rVV10 also puts its one empty majority-spin 4f level at or just above the Fermi level, which closes any real gap or makes it far too narrow.", "The magnetic order is undecided, since the lowest states are too close to rank with confidence."]}, "run_times": {"this_property": ["r²SCAN+rVV10 relaxation in a fixed cell, 9 runs (80 atoms, 60 k-points, spin-polarised): from 78 s (4 steps) to 11 min (9 steps) on 16 vCPUs, summing to 45 min.", "r²SCAN+rVV10 single point with band energies, 3 runs (80 atoms, 60 k-points, bands at 17 k-points, spin-polarised): 1.9 to 2.1 min each on 16 vCPUs (Intel Xeon), summing to 6.0 min.", "Together these used 14 vCPU-hours."]}}